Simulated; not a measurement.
{"formula": "Sr4Pd5PtP6", "space_group": "Immm", "property": "relaxed structure and formation energy", "method": {"name": "r²SCAN", "program": "dft", "known_error": "On compounds other than oxides and halides in our tests, it missed measured formation enthalpies by 0.06 eV per atom and volumes by 1.6% on average. Its competing phases and elements may have used any of our builds. Put on one zero, their energies agreed within 0.13 meV per atom in nine of ten, but about one magnetic run in fifty ended in another state."}, "notes": ["A learned potential took the relaxation's first steps, and DFT finished it. No distortion of lower symmetry was looked for, except any that an order of spins or orbitals brings, so the crystal may be unstable against one.", "The values with spin–orbit coupling rest on a further run, with no atom moved. All the others leave it out.", "The hull is built from a list of measured and predicted phases of these elements, in the same method. Most of those were relaxed by a learned potential and then loosely by DFT, which in a few left the potential's cell as it was.", "In our tests the cohesive energies of 22 transition metals missed by 0.4 eV per atom on average, and a compound carries its elements' errors in proportion.", "The states at the Fermi level are averaged over about 0.1 eV.", "A label such as Sr1 counts that element's sites, in the structure's order.", "Our list of phases has no other structure of this formula, so none was compared."], "structure": {"cell": {"a": 4.232, "b": 4.191, "c": 34.386}, "sites": [["Sr", "4i", 0, 0, 0.3225], ["Sr", "4j", 0.5, 0, 0.4273], ["Pd", "2a", 0, 0, 0], ["Pd", "4j", 0.5, 0, 0.1098], ["Pd", "4j", 0.5, 0, 0.2495], ["Pt", "2c", 0.5, 0.5, 0], ["P", "4i", 0, 0, 0.1456], ["P", "4i", 0, 0, 0.2113], ["P", "4j", 0.5, 0, 0.0401]], "relaxed_in": "r²SCAN", "before_relaxation": {"source": "a calculated one, made by putting other elements into a structure from the Materials Project or the Crystallography Open Database and relaxing it with the learned potential PET-OMat", "space_group": "Immm", "cell": {"a": 4.222, "b": 4.249, "c": 34.647}, "sites": [["Sr", "4i", 0, 0, 0.3223], ["Sr", "4j", 0.5, 0, 0.4269], ["Pd", "2a", 0, 0, 0], ["Pd", "4j", 0.5, 0, 0.1094], ["Pd", "4j", 0.5, 0, 0.2489], ["Pt", "2c", 0.5, 0.5, 0], ["P", "4i", 0, 0, 0.1458], ["P", "4i", 0, 0, 0.2115], ["P", "4j", 0.5, 0, 0.0403]]}}, "values": {"formation_energy_eV_per_atom": -1.012, "energy_above_hull_meV_per_atom": 24, "cohesive_energy_eV_per_atom": 4.37, "band_gap_eV": 0.0, "states_at_fermi_level_per_eV_per_atom": 0.31, "unenhanced_sommerfeld_coefficient_mJ_per_K2_per_mol_of_atoms": 0.73, "density_g_per_cm3": 6.88, "volume_Å3_per_atom": 19.06, "magnetic_order": "none", "formation_energy_with_spin_orbit_eV_per_atom": -1.006, "band_gap_with_spin_orbit_eV": 0.0, "states_at_fermi_level_with_spin_orbit_per_eV_per_atom": 0.31, "dimensions_of_bonding": 3, "is_polar": false, "nearest_neighbours_Å": {"P–P": 2.26, "Pd–P": 2.4, "Pt–P": 2.51, "Sr–Pd": 3.13, "Sr–P": 3.17}, "neighbours": {"Sr1": "6 Pd (2 at 3.13, 2 at 3.24 and 2 at 3.28 Å) and 8 P (4 at 3.17 and 4 at 3.20 Å) [1 more P at 3.82 Å]", "Sr2": "6 P (4 at 3.18 and 2 at 3.27 Å), 6 Pd (4 at 3.24 and 2 at 3.26 Å) and 2 Pt at 3.28 Å [SrP₆ trigonal prism]", "Pd1": "4 P at 2.53 Å, 4 Pt at 2.98 Å and 4 Sr at 3.26 Å", "Pd2": "3 P (1 at 2.40 and 2 at 2.45 Å) and 2 Sr at 3.13 Å [PdP₃ trigonal plane]", "Pd3": "4 P at 2.49 Å, 4 Pd at 2.98 Å and 4 Sr (2 at 3.24 and 2 at 3.28 Å) [PdP₄ tetrahedron, angles 107 to 116°]", "Pt": "4 P at 2.51 Å and 4 Pd at 2.98 Å", "P1": "1 P at 2.26 Å, 2 Pd at 2.45 Å and 6 Sr (4 at 3.17 and 2 at 3.27 Å)", "P2": "1 P at 2.26 Å, 4 Pd at 2.49 Å and 4 Sr at 3.20 Å", "P3": "3 Pd (1 at 2.40 and 2 at 2.53 Å), 2 Pt at 2.51 Å and 4 Sr at 3.18 Å"}, "lowest_mixture_of_other_formulas": [{"formula": "Sr3Pd4P4", "space_group": "Pmmm", "share_of_atoms": 0.602, "formation_energy_eV_per_atom": -1.043, "structure_is_from": "OQMD"}, {"formula": "Sr2Pd4P3", "space_group": "I-4m2", "share_of_atoms": 0.211, "formation_energy_eV_per_atom": -0.967, "structure_is_by_analogy": true}, {"formula": "SrPtP", "space_group": "P2_13", "share_of_atoms": 0.117, "formation_energy_eV_per_atom": -1.261, "structure_is_by_analogy": true}, {"formula": "PtP2", "space_group": "Pa-3", "share_of_atoms": 0.07, "formation_energy_eV_per_atom": -0.794, "structure_is_from": "the Materials Project"}], "energy_above_that_mixture_meV_per_atom": 24}, "notes_on_the_results": {"notes": ["Through its 8 P, Sr1 shares faces with 4 Sr, edges with 6 Sr and 6 Pd, and corners with 4 Sr and 12 Pd. Through its 6 P, Sr2 shares faces with 2 Sr, edges with 4 Sr, 6 Pd and 2 Pt, and corners with 8 Sr (Sr–P–Sr 134 to 139°), 4 Pd and 4 Pt. Through its 4 P, Pd1 shares edges with 4 Sr, 2 Pd and 4 Pt, and corners with 8 Sr and 4 Pd (Pd–P–Pd 123°). Through its 3 P, Pd2 shares edges with 6 Sr, and corners with 4 Sr, 4 Pd (Pd–P–Pd 120 to 123°) and 2 Pt. Through its 4 P, Pd3 shares edges with 4 Sr and 4 Pd, and corners with 8 Sr and 4 Pd (Pd–P–Pd 114 to 116°). Through its 4 P, Pt shares edges with 4 Sr, 4 Pd and 2 Pt, and corners with 8 Sr and 4 Pd.", "The formation energy is relative to fcc Sr (ferromagnetic in r²SCAN, unlike the real metal; the moments lower that metal by about 8 meV per Sr atom), fcc Pd (ferromagnetic in r²SCAN, unlike the real metal; the moments lower that metal by about 10 meV per Pd atom), fcc Pt and black P (measured enthalpies usually start from red P or else from white P, which lies higher).", "No lower state came from starting with parallel or opposed spins."]}, "run_times": {"relaxation_and_ground_state": ["The learned potential PET-MAD, first guess at the structure, which DFT may not use (16 atoms): 14 s on 4 vCPUs (AMD EPYC).", "r²SCAN single point, 3 runs (16 atoms): from 20 s (144 k-points, light settings) to 28 s (200 k-points, light settings) on 4 vCPUs (AMD EPYC), summing to 76 s.", "r²SCAN single point, 9 runs: from 12 s (16 atoms, 288 k-points) to 57 s (32 atoms, 72 k-points, spin-polarised, light settings) on 16 vCPUs (AMD EPYC), summing to 3.6 min.", "r²SCAN relaxation (16 atoms, 140 k-points, 6 steps): 20 s on 16 vCPUs (AMD EPYC).", "r²SCAN single point with band energies (16 atoms, 160 k-points, bands at 165 k-points): 26 s on 16 vCPUs (AMD EPYC).", "r²SCAN single point with density of states (16 atoms, 81 k-points, 648-point k-mesh for the density of states): 17 s on 16 vCPUs (AMD EPYC).", "r²SCAN+SOC single point with density of states (16 atoms, 81 k-points, 648-point k-mesh for the density of states): 67 s on 16 vCPUs (AMD EPYC).", "Together these used 99 vCPU-minutes."]}}